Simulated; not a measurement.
{"formula": "Ca2AgRh3O8", "space_group": "R3m", "property": "relaxed structure and formation energy", "method": {"name": "r²SCAN", "program": "dft", "known_error": "On oxides and halides in our tests, it missed measured formation enthalpies by 0.07 eV per atom and volumes by 1% on average. Its competing phases and elements may have used one too. Put on one zero, their energies agreed within 0.13 meV per atom in nine of ten, but about one magnetic run in fifty ended in another state."}, "notes": ["A learned potential took the relaxation's first steps, and DFT finished it. No distortion of lower symmetry was looked for, except any that an order of spins or orbitals brings, so the crystal may be unstable against one.", "The hull is built from a list of measured and predicted phases of these elements, in the same method. Most of those were relaxed by a learned potential and then loosely by DFT, which in a few left the potential's cell as it was.", "In our tests the cohesive energies of 22 transition metals missed by 0.4 eV per atom on average, and a compound carries its elements' errors in proportion.", "A label such as Ca1 counts that element's sites, in the structure's order.", "The formation energy is relative to fcc Ag, fcc Ca, fcc Rh and O₂ molecules.", "Our list of phases has no other structure of this formula, so none was compared.", "Its gap is called direct or indirect in the zone of the magnetic cell, which is twice as large as the crystal's primitive cell and folds its bands.", "The calculation leaves out spin–orbit coupling, which is strong on Rh, and can change or remove the moments, and with them the order and any gap.", "r²SCAN can choose the wrong magnetic order, or give one to a crystal that really has none."], "caution": "Some of these results are doubtful; see the notes after them.", "values": {"formation_energy_eV_per_atom": -1.507, "energy_above_hull_meV_per_atom": 69, "cohesive_energy_eV_per_atom": 4.8, "band_gap_eV": 0.3, "gap_is_direct": true, "least_direct_gap_eV": 0.3, "density_g_per_cm3": 5.74, "volume_Å3_per_atom": 12.9, "magnetic_order": "antiferromagnetic", "kind_of_order_is_decided_in_this_method": true, "net_moment_μB_per_formula_unit": 0.0, "dimensions_of_bonding": 3, "is_polar": true, "nearest_neighbours_Å": {"Rh–O": 1.99, "Ca–O": 2.19, "Ag–O": 2.25}, "neighbours": {"Ag": "4 O (1 at 2.25 and 3 at 2.26 Å) [AgO₄ tetrahedron, angles 100 to 118°]", "Ca1": "4 O (3 at 2.19 and 1 at 2.34 Å) [CaO₄ tetrahedron, angles 105 to 114°]", "Ca2": "6 O (3 at 2.29 and 3 at 2.30 Å)", "Rh": "6 O at 1.99 to 2.09 Å [RhO₆ octahedron, angles 79 to 101°]", "O1": "3 Rh at 2.09 Å and 1 Ca at 2.34 Å", "O2": "3 Rh at 2.07 Å and 1 Ag at 2.25 Å", "O3": "2 Rh at 1.99 Å (104° apart), 1 Ag at 2.26 Å and 1 Ca at 2.30 Å", "O4": "2 Rh at 2.02 Å and 2 Ca at 2.19 and 2.29 Å"}, "shortest_distances_of_other_pairs_Å": {"Rh–Rh": 3.12, "Ca–Rh": 3.18, "Ag–Ca": 3.66, "Ca–Ca": 3.69, "Ag–Rh": 3.73}, "lowest_mixture_of_other_formulas": [{"formula": "CaRhO3", "space_group": "Cmcm", "share_of_atoms": 0.714, "formation_energy_eV_per_atom": -1.919, "structure_is_from": "the Materials Project"}, {"formula": "AgRhO2", "space_group": "R-3m", "share_of_atoms": 0.286, "formation_energy_eV_per_atom": -0.718, "structure_is_from": "the Materials Project"}], "energy_above_that_mixture_meV_per_atom": 69}, "structure": {"cell": {"a": 6.262, "c": 15.953}, "sites": [["Ag", "3a", 0, 0, 0], ["Ca", "3a", 0, 0, 0.2499], ["Ca", "3a", 0, 0, 0.6308], ["Rh", "9b", 0.1672, 0.8328, 0.4618], ["O", "3a", 0, 0, 0.3968], ["O", "3a", 0, 0, 0.8591], ["O", "9b", 0.1495, 0.8505, 0.7327], ["O", "9b", 0.1855, 0.8145, 0.1951]], "relaxed_in": "r²SCAN", "before_relaxation": {"source": "a calculated one from the Alexandria database", "space_group": "R3m", "cell": {"a": 6.371, "c": 16.014}, "sites": [["Ag", "3a", 0, 0, 0], ["Ca", "3a", 0, 0, 0.2461], ["Ca", "3a", 0, 0, 0.629], ["Rh", "9b", 0.1672, 0.8328, 0.46], ["O", "3a", 0, 0, 0.3946], ["O", "3a", 0, 0, 0.8576], ["O", "9b", 0.1491, 0.8509, 0.7308], ["O", "9b", 0.1856, 0.8144, 0.1936]]}}, "notes_on_the_results": {"notes": ["Through its 4 O, Ag shares corners with 3 Ca and 9 Rh. Through its 4 O, Ca1 shares corners with 3 Ca (Ca–O–Ca 111°) and 9 Rh. Through its 6 O, Ca2 shares edges with 6 Rh, and corners with 3 Ag and 3 Ca (Ca–O–Ca 111°). Through its 6 O, Rh shares edges with 2 Ca and 4 Rh, and corners with 3 Ag and 3 Ca.", "In its magnetic order, a distortion shifts atoms by up to 0.01 Å, which is averaged out in the structure that is given.", "Without a U, the gap in r²SCAN of a compound with moments on an open d shell can be several times too narrow."]}, "run_times": {"relaxation_and_ground_state": ["The learned potential PET-MAD, first guess at the structure, which DFT may not use (14 atoms): 13 s on 4 vCPUs (AMD EPYC).", "r²SCAN single point, 6 runs (14 atoms): from 11 s (128 k-points, light settings) to 20 s (4×4×4 k-mesh, spin-polarised) on 4 vCPUs (AMD EPYC), summing to 96 s.", "r²SCAN single point, 9 runs (spin-polarised): from 16 s (14 atoms, 5×5×5 k-mesh, light settings) to 82 s (28 atoms, 64 k-points, light settings) on 16 vCPUs (AMD EPYC), summing to 5.1 min.", "r²SCAN relaxation, 5 runs: from 12 s (14 atoms, 5×5×5 k-mesh, 7 steps) to 36 s (28 atoms, 64 k-points, spin-polarised, 4 steps) on 16 vCPUs (AMD EPYC), summing to 2.3 min.", "r²SCAN single point with band energies, 3 runs (28 atoms, 108 k-points, spin-polarised): from 59 s (bands at 27 k-points) to 2.0 min (bands at 141 k-points) on 16 vCPUs (AMD EPYC), summing to 4.2 min.", "Together these used 3.2 vCPU-hours."]}}